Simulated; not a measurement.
{"formula": "Cu(OH)F", "space_group": "P2_1/c", "property": "surface energy and band edges", "of": {"face": "(0 1 0)", "termination": "CuF, with OH at 0.13 Å beneath it as cut"}, "method": {"name": "r²SCAN+rVV10 on a slab, with HSE06 for the band edges that are marked so", "program": "dft", "known_error": "Magnets with a gap are untested, and on ten faces of other crystals ionisation energies were on average 0.8 eV too low in r²SCAN and 0.4 eV off in HSE06, and up to 1.7 and 1.1 too low."}, "notes": ["The slab was started in the crystal's magnetic order, and no other was tried at the face.", "The band edges are the crystal's own, and leave out the face's states in the gap.", "Layers, chains or molecules can stay where the learned potential left them, with forces under the limit, so the outer atoms' moves are unsure.", "The moments are sizes, for each element's outermost atoms, however deep those lie. Each is within a sphere whose radius is about 0.4 of its atom's shortest bond, so a change in that bond at the face changes the value by that alone.", "The cut breaks 8.2 Cu–F (2.33 Å) and 8.2 Cu–O (1.96 Å) bonds per nm², for the two new faces together.", "The slab's atoms weren't shaken in DFT, so any distortion that orders the orbitals at the face may have been missed. In our tests with a U on six faces whose ions have a choice of orbitals, shaking lowered two surface energies, by 12 and 23%.", "The slab is bare and stoichiometric. A learned potential (PET-OMat) chose its cut and starting positions, from which r²SCAN+rVV10 relaxed it, with its middle held. A reconstruction may have been missed.", "The remaining notes are on the crystal's structure and ground state.", "Without a U, the gap in r²SCAN+rVV10 of a compound with moments on an open d shell can be several times too narrow.", "r²SCAN+rVV10 can choose the wrong magnetic order, or give one to a crystal that really has none."], "structure": {"cell": {"a": 5.039, "b": 6.309, "c": 5.291, "beta": 113.61}, "sites": [["Cu", "4e", 0.01, 0.1208, 0.2428], ["O", "4e", 0.174, 0.6383, 0.6613], ["H", "4e", 0.3891, 0.6368, 0.7494], ["F", "4e", 0.2722, 0.1127, 0.6275]], "relaxed_in": "r²SCAN+rVV10", "starting_structure": "a measured one from the Crystallography Open Database", "slab": {"atoms": 48, "thickness_A": 18.9, "surface_cell": {"a": 5.04, "b": 5.29, "gamma": 113.6}}}, "values": {"surface_energy_J_per_m2": 0.84, "ionisation_energy_eV": 6.4, "electron_affinity_eV": 4.91, "ionisation_energy_hse06_eV": 7.65, "electron_affinity_hse06_eV": 3.39, "gap_at_face_eV": 1.13, "empty_surface_states_below_conduction_bottom_eV": 0.35, "tensile_surface_stress_averaged_over_directions_N_per_m": -0.2, "outer_atoms_move_out_from_slab_middle_A": {"Cu": -0.16, "F": 0.02}, "moment_within_spheres_of_topmost_atoms_μB": {"Cu": 0.64}, "their_moment_within_spheres_in_the_crystal_μB": {"Cu": 0.71}}, "ground_state": {"method": "r²SCAN+rVV10", "program": "dft", "energy_above_hull_meV_per_atom": 5, "magnetic_order": "antiferromagnetic"}, "notes_on_the_results": {"notes": ["Another cut of this face gives 0.89 J/m².", "The remaining notes are on the crystal's structure and ground state.", "The crystal lies 5 meV per atom above another structure of this formula, one from our own calculations in space group P2_12_12_1."]}, "run_times": {"this_property": ["The learned potential PET-OMat, first guess at the structure, which DFT may not use (16 atoms): 8 s on 4 vCPUs (Intel Xeon).", "The learned potential PET-OMat, screening and relaxations of candidate slabs, 4 runs: from 2.1 min (at most 96 atoms, 1 face) to 11 min (at most 96 atoms, 13 faces) on 16 vCPUs (AMD EPYC), summing to 19 min.", "r²SCAN+rVV10 relaxation in a fixed cell, 8 runs (spin-polarised, cell with vacuum): from 29 s (32 atoms, 16 k-points, 5 steps) to 53 s (48 atoms, 16 k-points, 4 steps) on 16 vCPUs (AMD EPYC), summing to 5.8 min.", "r²SCAN+rVV10 single point, 14 runs (spin-polarised): from 12 s (16 atoms, 84 k-points) to 68 s (80 atoms, 12 k-points, cell with vacuum) on 16 vCPUs (AMD EPYC), summing to 6.3 min.", "r²SCAN+rVV10 single point (16 atoms, 4×4×4 k-mesh, spin-polarised): 15 s on 4 vCPUs (AMD EPYC).", "r²SCAN+rVV10 single point with band energies, 4 runs (spin-polarised, cell with vacuum): from 68 s (48 atoms, 16 k-points, bands at 38 k-points) to 2.6 min (80 atoms, 12 k-points, bands at 29 k-points) on 16 vCPUs (AMD EPYC), summing to 7.1 min.", "r²SCAN+rVV10 single point with band energies (16 atoms, 48 k-points, bands at 1 k-point, spin-polarised): 16 s on 4 vCPUs (AMD EPYC).", "HSE06 single point with band energies (16 atoms, 48 k-points, bands at 2 k-points, spin-polarised): 71 s on 16 vCPUs (AMD EPYC).", "HSE06 single point, 4 runs (spin-polarised, cell with vacuum): from 69 s (32 atoms, 9 k-points) to 2.2 min (48 atoms, 6 k-points) on 16 vCPUs (AMD EPYC), summing to 6.1 min.", "Together these used 12 vCPU-hours.", "These runs were for 4 cuts of its faces together."]}}